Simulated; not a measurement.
{"formula": "Ti6IrZn", "space_group": "Pm-3", "property": "a calculation that gave no result", "of": {"calculation": "magnetocrystalline anisotropy", "settings": {"functional": "r2SCAN", "self-consistent": false}}, "method": {"name": "magnetocrystalline anisotropy, for the crystal as relaxed in r²SCAN", "program": "dft"}, "notes": ["The remaining notes are on the crystal's structure and ground state.", "r²SCAN can give a metal moments that are too large, or that the real one lacks, and can choose the wrong order."], "caution": "The crystal's structure or ground state is in some doubt; see the notes after the results.", "structure": {"cell": {"a": 5.029}, "sites": [["Ti", "6f", 0.2499, 0, 0.5], ["Ir", "1a", 0, 0, 0], ["Zn", "1b", 0.5, 0.5, 0.5]], "relaxed_in": "r²SCAN", "starting_structure": "a calculated one from the Open Quantum Materials Database"}, "ground_state": {"method": "r²SCAN", "program": "dft", "energy_above_hull_meV_per_atom": 16, "magnetic_order": "ferromagnetic", "kind_of_order_is_decided_in_this_method": false}, "notes_on_the_results": {"notes": ["No orbital moments are given, since the spins' response to spin–orbit coupling could not be solved. By its cubic symmetry the crystal has no anisotropy of second order.", "The remaining notes are on the crystal's structure and ground state.", "The magnetic order is undecided, since the lowest states are too close to rank with confidence."]}, "run_times": {"this_calculation": ["r²SCAN single point with force-theorem magnetic anisotropy, stopped by an error (8 atoms, 432 k-points, spin-polarised): 20 s on 16 vCPUs (AMD EPYC)."]}}